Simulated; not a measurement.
{"formula": "SrMnSi4O10", "space_group": "P4/ncc", "property": "magnetic ground state among collinear orders", "method": {"name": "r²SCAN+U (U = 1.7 eV on Mn)", "program": "dft", "known_error": "On oxides and halides with a U in our tests, it told rightly whether a magnet has a net moment or is an antiferromagnet in 158 of 184, missed measured ordered moments by 0.3 μB on average, and gave an order to 10 of 11 that really have none. Its competing phases and elements may have used any of our builds. Put on one zero, their energies agreed within 0.13 meV per atom in nine of ten, but about one magnetic run in fifty ended in another state."}, "notes": ["The moments are spins alone, and a site's is that within a sphere whose radius is about 0.4 of its atom's shortest bond.", "In our tests on oxides of divalent Mn or Ni, the gap in r²SCAN with a U was mostly too narrow, by up to 1.8 eV."], "caution": "Some of these results are doubtful; see the notes after them.", "values": {"magnetic_order": "antiferromagnetic", "kind_of_order_is_decided_in_this_method": false, "net_moment_μB_per_formula_unit": 0.0, "site_moments_μB": {"Mn": [4.12, -4.12]}, "list_of_orders": [{"order": "the ground state's order (spins opposed in all of the Mn–Mn pairs at 5.91 Å and all at 7.47 Å)", "energy_meV_per_magnetic_atom": -0.1}, {"order": "spins opposed in all of the Mn–Mn pairs at 5.91 Å and none at 7.47 Å", "energy_meV_per_magnetic_atom": -0.1}, {"order": "spins opposed in half of the Mn–Mn pairs at 5.91 Å and half at 7.47 Å", "energy_meV_per_magnetic_atom": -0.1}, {"order": "spins opposed in none of the Mn–Mn pairs at 5.91 Å and all at 7.47 Å", "energy_meV_per_magnetic_atom": 0.0}, {"order": "parallel spins", "energy_meV_per_magnetic_atom": 0}]}, "structure": {"origin_choice": 2, "cell": {"a": 7.552, "c": 15.528}, "sites": [["Sr", "4b", 0.75, 0.25, 0], ["Mn", "4c", 0.25, 0.25, 0.0817], ["Si", "16g", 0.0092, 0.0764, 0.3496], ["O", "8f", 0.5382, 0.4618, 0.25], ["O", "16g", 0.0053, 0.2098, 0.868], ["O", "16g", -0.0052, 0.6297, 0.415]], "relaxed_in": "r²SCAN+U (U = 1.7 eV on Mn)", "starting_structure": "a guess, made by putting other elements into a known structure and scaling its cell"}, "ground_state": {"method": "r²SCAN+U", "program": "dft", "energy_above_hull_meV_per_atom": 27}, "notes_on_the_results": {"notes": ["By their coarse meshes of k-points, the list's energies can be several meV off.", "The lowest orders that were compared lie within 1 meV per magnetic atom of each other, so in this method the crystal would order only below about 10 K, if at all, unless other pairs of spins couple more strongly.", "The magnetic order is undecided, since the lowest states are too close to rank with confidence. One of them has a net moment of 5.0 μB per formula unit, and the values are for another. Spins are opposed in all of the Mn–Mn pairs at 5.91 Å and in all at 7.47 Å. The spins form alternating (100) layers, 3.8 Å apart.", "This is the lowest state found from six collinear starts. The list's distances and energies, per Mn, are from rougher runs with fewer k-points, on the structure relaxed from parallel spins. With the full k-points, and relaxed only where that promised a gain, this state lies 0.1 meV per Mn below parallel spins. Relaxing this order promised next to no gain, so its structure is the one to which the parallel start relaxed. The gap depends on the order: in r²SCAN+U and on the same k-points, another state, with a net moment of 5.0 μB per formula unit, has a gap that is 0.13 eV narrower."]}}